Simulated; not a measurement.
{"formula": "La2ZnPdO6", "space_group": "P2_1/c", "property": "orbital make-up of the electronic states", "method": {"name": "r²SCAN, with Löwdin's projections of the states", "program": "our DFT code", "known_error": "In our tests on 61 crystals, our DFT code and VASP agreed within 0.05 eV on a centre and 1 point on a share nine times in ten, but another choice of orbitals often changes a share by 10 to 60% of itself, and typically moves a centre by 0.1 eV, or by 0.3 for an early metal's d and 0.7 for a metal's p."}, "notes": ["Our DFT code projects the states on free atoms' orbitals, made orthogonal by Löwdin's method, and our own script averages over energy, so counts and shares are approximate.", "A shell's centre is the mean energy of the middle 80% of its filled states, over all its element's atoms, and its marks are the means around their 10% and 90% points. Its count includes its share of the bonds, so a formally empty shell has one too.", "What a shell has below the lowest energy that is counted, as in the 2s bands of N, O and F, is left out, so its count can be short.", "In our tests against measurement (in arXiv:1505.05245 and arXiv:2007.11150), r²SCAN put the d states of Zn and Cd 1.6 to 3.2 eV too high.", "Energies are from the valence-band top, and states are counted down to −12 eV, or −17 for Zn 3d. A shell may have gaps between its marks, so its centre is a mean and needn't be a level. Weight in a distant band can pull a mark far out, and the centre too.", "The shares of the highest filled and the lowest empty state are means over any states that are degenerate with them. Those within 0.3 eV can differ, since a flatter band nearby can outweigh that state.", "The rest of the states lies in shells that aren't named, such as most elements' outer s, or in no orbital, as between the atoms. Most metals' empty p shells aren't projected on, so their neighbours' counts and shares take in part of that weight.", "The d shell of La is wide enough to take in part of the neighbours' states, so its weight in the filled states can be too high.", "The f shell of La is empty in the free atom, so its count is mixed in from other states, and its weight in the filled states depends much on the projection.", "The remaining notes are on the crystal's structure and ground state.", "The gap of an oxide of Zn, Cd, In or tetravalent Sn in r²SCAN is often half the real one."], "values": {"filled_shells": {"La 5d": {"electrons_per_atom": 1.1, "centre_eV": -2.81, "lower_mark_eV": -5.2, "upper_mark_eV": -0.8}, "La 4f": {"electrons_per_atom": 0.2, "centre_eV": -1.87, "lower_mark_eV": -4.4, "upper_mark_eV": -0.5}, "Zn 3d": {"electrons_per_atom": 9.9, "centre_eV": -4.86, "lower_mark_eV": -5.8, "upper_mark_eV": -2.4}, "Pd 4d": {"electrons_per_atom": 7.9, "centre_eV": -3.5, "lower_mark_eV": -5.8, "upper_mark_eV": -0.4}, "O 2p": {"electrons_per_atom": 4.9, "centre_eV": -2.35, "lower_mark_eV": -5.3, "upper_mark_eV": -0.5}}, "shares_within_0.3_eV_of_the_valence_band_top_percent": {"O 2p": 63, "Pd 4d": 28, "La 5d": 3, "Zn 3d": 2, "La 4f": 1, "the rest": 3}, "shares_within_0.3_eV_of_the_conduction_band_bottom_percent": {"Pd 4d": 41, "O 2p": 40, "La 5d": 2, "La 4f": 1, "Zn 3d": 1, "the rest": 15}, "shares_of_the_highest_filled_state_percent": {"O 2p": 62, "Pd 4d": 30, "La 5d": 3, "La 4f": 1, "Zn 3d": 1, "the rest": 2}, "shares_of_the_lowest_empty_state_percent": {"Pd 4d": 42, "O 2p": 37, "La 4f": 2, "La 5d": 1, "Zn 3d": 1, "the rest": 18}}, "structure": {"cell": {"a": 5.583, "b": 5.652, "c": 9.673, "beta": 125.22}, "sites": [["La", "4e", 0.2594, 0.0451, 0.7496], ["Zn", "2a", 0, 0, 0], ["Pd", "2d", 0.5, 0, 0.5], ["O", "4e", 0.169, 0.0186, 0.253], ["O", "4e", 0.2573, 0.7064, 0.0448], ["O", "4e", 0.3409, 0.213, 0.0456]], "relaxed_in": "r²SCAN", "starting_structure": "a calculated one from the Alexandria database"}, "ground_state": {"method": "r²SCAN", "program": "our DFT code", "energy_above_hull_meV_per_atom": 0, "magnetic_order": "none"}, "run_times": {"this_property": ["Our DFT code, r²SCAN single point with density of states (20 atoms, 100 k-points, 700-point k-mesh for the density of states): 41 s on 16 vCPUs (AMD EPYC)."]}}